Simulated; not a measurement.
{"formula": "MgNiCoF6", "space_group": "P-31c", "property": "magnetic ground state among collinear orders", "method": {"name": "r²SCAN+U (U = 2.4 eV on Ni and 2.3 eV on Co)", "program": "dft", "known_error": "On oxides and halides with a U in our tests, it told rightly whether a magnet has a net moment or is an antiferromagnet in 158 of 184, missed measured ordered moments by 0.3 μB on average, and gave an order to 10 of 11 that really have none. Its competing phases and elements may have used one too. Put on one zero, their energies agreed within 0.13 meV per atom in nine of ten, but about one magnetic run in fifty ended in another state."}, "notes": ["The moments are spins alone, and a site's is that within a sphere whose radius is about 0.4 of its atom's shortest bond.", "In our tests on five chlorides and bromides, the gap in r²SCAN with a U was up to 1.5 eV too narrow. We have tested no fluoride, whose gap may be several eV too narrow."], "caution": "Some of these results are doubtful; see the notes after them.", "structure": {"cell": {"a": 5.116, "c": 8.71}, "sites": [["Mg", "2c", "1/3", "2/3", 0.25], ["Ni", "2b", 0, 0, 0], ["Co", "2d", "2/3", "1/3", 0.25], ["F", "12i", 0.0091, 0.3363, 0.1285]], "relaxed_in": "r²SCAN+U (U = 2.4 eV on Ni and 2.3 eV on Co)", "starting_structure": "a calculated one from the Alexandria database"}, "values": {"magnetic_order": "ferrimagnetic", "kind_of_order_is_decided_in_this_method": true, "net_moment_μB_per_formula_unit": 1.0, "magnetisation_T": 0.12, "site_moments_μB": {"Ni": -1.77, "Co": 2.64}, "list_of_orders": [{"order": "the ground state's order (spins opposed in all of the Co–Ni pairs at 3.67 Å and none of the Co–Co pairs at 5.26 Å)", "energy_meV_per_magnetic_atom": -12.8}, {"order": "spins opposed in 2/3 of the Co–Ni pairs at 3.67 Å and 2/3 of the Co–Co pairs at 5.26 Å", "energy_meV_per_magnetic_atom": -8.7}, {"order": "spins opposed in half of the Co–Ni pairs at 3.67 Å and none of the Co–Co pairs at 5.26 Å", "energy_meV_per_magnetic_atom": -6.8}, {"order": "parallel spins", "energy_meV_per_magnetic_atom": 0}]}, "ground_state": {"method": "r²SCAN+U", "program": "dft", "energy_above_hull_meV_per_atom": 40}, "notes_on_the_results": {"notes": ["By their coarse meshes of k-points, the list's energies can be several meV off.", "Spins are opposed in all of the Co–Ni pairs at 3.67 Å and in none of the Ni–Ni pairs at 4.36 Å.", "This is the lowest state found from ten collinear starts. The list's distances and energies, per Ni or Co atom, are from rougher runs with fewer k-points, on the structure relaxed from parallel spins. With the full k-points, and relaxed only where that promised a gain, this state lies 12.8 meV per Ni or Co atom below parallel spins. Relaxing this order promised next to no gain, so its structure is the one to which the parallel start relaxed. The list leaves out further states, from −6.8 up.", "The electrons with a U may settle in several states, and this is the lowest that a search found in this cell."]}}